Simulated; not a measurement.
{"formula": "CaSn3O(PO4)3", "space_group": "P2_1/m", "property": "relaxed structure and formation energy", "method": {"name": "r²SCAN", "program": "dft", "known_error": "On oxides and halides in our tests, it missed measured formation enthalpies by 0.07 eV per atom and volumes by 1% on average. Its competing phases and elements may have used any of our builds. Put on one zero, their energies agreed within 0.13 meV per atom in nine of ten, but about one magnetic run in fifty ended in another state."}, "notes": ["The values with spin–orbit coupling rest on a further run, with no atom moved. All the others leave it out.", "The hull is built from a list of measured and predicted phases of these elements, in the same method. Most of those were relaxed by a learned potential and then loosely by DFT, which in a few left the potential's cell as it was.", "The states at the Fermi level are averaged over about 0.1 eV.", "A label such as Sn1 counts that element's sites, in the structure's order.", "The formation energy is relative to fcc Ca, grey Sn, black P (measured enthalpies usually start from red P or else from white P, which lies higher) and O₂ molecules.", "Our list of phases has no other structure of this formula, so none was compared.", "The relaxed crystal is itself among the listed phases, one from the Materials Project."], "structure": {"cell": {"a": 7.671, "b": 6.722, "c": 11.029, "beta": 99.31}, "sites": [["Ca", "2e", 0.3449, 0.25, 0.7932], ["Sn", "2a", 0, 0, 0], ["Sn", "2e", 0.328, 0.25, 0.2441], ["Sn", "2e", 0.7415, 0.25, 0.4586], ["P", "2e", 0.1885, 0.25, 0.5169], ["P", "2e", 0.6629, 0.25, 0.0908], ["P", "2e", 0.7629, 0.25, 0.7558], ["O", "2e", 0.0086, 0.25, 0.4357], ["O", "2e", 0.1354, 0.25, 0.0967], ["O", "2e", 0.3242, 0.25, 0.423], ["O", "2e", 0.5244, 0.25, 0.9787], ["O", "2e", 0.5771, 0.25, 0.2114], ["O", "2e", 0.8726, 0.25, 0.655], ["O", "2e", 0.8997, 0.25, 0.8805], ["O", "4f", 0.2194, 0.5587, 0.8969], ["O", "4f", 0.2292, 0.0723, 0.604], ["O", "4f", 0.3592, 0.5673, 0.2431]], "relaxed_in": "r²SCAN", "before_relaxation": {"source": "a calculated one from the Materials Project", "space_group": "P2_1/m", "cell": {"a": 7.725, "b": 6.883, "c": 11.134, "beta": 98.09}, "sites": [["Ca", "2e", 0.3566, 0.25, 0.7971], ["Sn", "2a", 0, 0, 0], ["Sn", "2e", 0.3245, 0.25, 0.2429], ["Sn", "2e", 0.7603, 0.25, 0.4561], ["P", "2e", 0.2136, 0.25, 0.5185], ["P", "2e", 0.6602, 0.25, 0.0937], ["P", "2e", 0.768, 0.25, 0.7596], ["O", "2e", 0.0379, 0.25, 0.4344], ["O", "2e", 0.1323, 0.25, 0.0968], ["O", "2e", 0.356, 0.25, 0.4257], ["O", "2e", 0.5174, 0.25, 0.9867], ["O", "2e", 0.5782, 0.25, 0.2177], ["O", "2e", 0.8757, 0.25, 0.6565], ["O", "2e", 0.9065, 0.25, 0.8821], ["O", "4f", 0.2235, 0.5609, 0.8964], ["O", "4f", 0.2494, 0.0756, 0.6056], ["O", "4f", 0.3533, 0.5696, 0.2357]]}}, "values": {"formation_energy_eV_per_atom": -2.189, "energy_above_hull_meV_per_atom": 132, "cohesive_energy_eV_per_atom": 5.14, "band_gap_eV": 0.0, "states_at_fermi_level_per_eV_per_atom": 0.05, "unenhanced_sommerfeld_coefficient_mJ_per_K2_per_mol_of_atoms": 0.12, "density_g_per_cm3": 4.13, "volume_Å3_per_atom": 14.03, "magnetic_order": "none", "formation_energy_with_spin_orbit_eV_per_atom": -2.185, "band_gap_with_spin_orbit_eV": 0.0, "states_at_fermi_level_with_spin_orbit_per_eV_per_atom": 0.05, "dimensions_of_bonding": 3, "is_polar": false, "nearest_neighbours_Å": {"P–O": 1.49, "Sn–O": 1.98, "Ca–O": 2.27}, "neighbours": {"Ca": "7 O at 2.27 to 2.67 Å", "Sn1": "6 O (2 at 2.16, 2 at 2.20 and 2 at 2.21 Å) [SnO₆ octahedron, angles 78 to 102°]", "Sn2": "5 O at 1.98 to 2.15 Å [SnO₅ trigonal bipyramid]", "Sn3": "5 O (4 at 2.10 to 2.30 and 1 at 2.81 Å) [1 more O at 3.16 Å]", "P1, P2 and P3": "4 O at 1.49 to 1.59 Å", "O1 and O3": "1 P at 1.52 to 1.58 Å and 1 Sn at 1.98 to 2.10 Å (P–O–Sn 138 to 140°)", "O2": "3 Sn (1 at 2.01 and 2 at 2.16 Å)", "O4": "1 P at 1.49 Å and 1 Ca at 2.27 Å", "O5": "1 P at 1.58 Å and 2 Sn at 2.00 and 2.81 Å", "O6": "1 P at 1.50 Å and 1 Sn at 2.24 Å (P–O–Sn 120°)", "O7": "1 P at 1.59 Å and 2 Sn at 2.20 Å", "O8, O9 and O10": "1 P at 1.53 to 1.56 Å, 1 Sn at 2.15 to 2.30 Å and 1 Ca at 2.44 to 2.67 Å"}, "shortest_distances_of_other_pairs_Å": {"Sn–Sn": 3.36}, "lowest_mixture_of_other_formulas": [{"formula": "SnPO4", "space_group": "P2_1/c", "share_of_atoms": 0.45, "formation_energy_eV_per_atom": -2.134, "structure_is_by_analogy": true}, {"formula": "Ca2P2O7", "space_group": "P4_1", "share_of_atoms": 0.275, "formation_energy_eV_per_atom": -3.003}, {"formula": "Sn3(PO4)2", "space_group": "P2_1/c", "share_of_atoms": 0.163, "formation_energy_eV_per_atom": -1.993, "structure_is_from": "the Materials Project"}, {"formula": "SnO2", "space_group": "P4_2/mnm", "share_of_atoms": 0.113, "formation_energy_eV_per_atom": -1.869, "structure_is_from": "the Materials Project"}], "energy_above_that_mixture_meV_per_atom": 132}, "notes_on_the_results": {"notes": ["DFT reaches this structure both by itself and after a learned potential has taken the relaxation's first steps. No distortion of lower symmetry was looked for, except any that an order of spins or orbitals brings, so the crystal may be unstable against one.", "Through its 7 O, Ca shares edges with 2 P, and corners with 6 Sn and 3 P. Through its 6 O, Sn1 shares edges with 2 Sn, and corners with 2 Ca, 2 Sn (Sn–O–Sn 129°) and 4 P. Through its 5 O, Sn2 shares corners with 2 Ca, 3 Sn (Sn–O–Sn 97 to 129°) and 4 P. Through its 5 O, Sn3 shares corners with 2 Ca, 1 Sn (Sn–O–Sn 97°) and 5 P. Through its 4 O, P1 shares an edge with 1 Ca, and corners with 4 Sn. Through its 4 O, P2 shares corners with 3 Ca and 4 Sn. Through its 4 O, P3 shares an edge with 1 Ca, and corners with 5 Sn.", "No moments survive from a start with parallel spins.", "Its Fermi level lies about 2.2 eV above a gap of about 0.5 eV, with 6 electrons between them for every 40 atoms, and about 0.5 eV below a gap of about 0.4 eV, with 2 holes between them for every 40 atoms."]}, "run_times": {"relaxation_and_ground_state": ["The learned potential PET-MAD, first guess at the structure, which DFT may not use (40 atoms): 26 s on 4 vCPUs (AMD EPYC).", "r²SCAN single point, 5 runs (40 atoms): from 6 s (36 k-points, light settings) to 27 s (168 k-points) on 16 vCPUs, summing to 82 s.", "r²SCAN relaxation, 2 runs (40 atoms): 22 s (24 k-points, 9 steps) and 2.1 min (72 k-points, 13 steps) on 16 vCPUs.", "r²SCAN single point with band energies (40 atoms, 80 k-points, bands at 144 k-points): 1.8 min on 16 vCPUs (Intel Xeon).", "r²SCAN single point with density of states (40 atoms, 36 k-points, 288-point k-mesh for the density of states): 34 s on 16 vCPUs (AMD EPYC).", "r²SCAN+SOC single point with density of states (40 atoms, 36 k-points, 288-point k-mesh for the density of states): 4.1 min on 16 vCPUs (Intel Xeon).", "Together these used 2.8 vCPU-hours."]}}